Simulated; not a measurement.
{"series": "on α-cristobalite SiO₂(101) with 4.9 single silanols per nm²: first HfL₄ binds at O–H and loses L as HL; and in this step HCOOH replaces the grafted group's L with O₂CH, releasing HL", "what_changes": "the ligand L", "about": "These values are gathered from the members' own records, and the series may have further members that aren't given here. A pair of members is compared in the methods that have both. The methods disagree on it if two put it in opposite orders, each by more than any stated margin, and it's otherwise too close to tell if one is within that margin. Signs are counted likewise. A percentage is null where the mean size is within the margin. Agreement between methods doesn't show that they're right.", "quantities": [{"quantity": "the barrier from the lowest earlier minimum on the surface to the saddle, in eV", "methods_and_checks": ["Plane-wave PAW DFT on slabs in the DFT code, with no zero-point terms. A learned potential proposed the structures, r²SCAN+rVV10 converged them, and any other method is a single point on those. This sort of step missed our check against measurements. Against 4 measured apparent activation energies, of silanes with silica's OH and of water with Al–CH₃, with zero-point terms added, r²SCAN+rVV10 was off by 0.27 eV on average (31% of their mean size), and too low in 2. On the same structures the error was 0.26 eV (30%) in HSE06-D3(BJ), 0.28 eV (33%) in rev-vdW-DF2, 0.48 eV (56%) in RPBE. Of 5 differences over 0.3 eV between those cases, r²SCAN+rVV10 had the right sign in 3, and was off by 0.45 eV (55%) on average. One reference was measured in supercritical CO₂, and one is our slope through two measured rates. No barrier of a metal precursor, or on a nitride, was checked. As a rough test of energies, one molecule's ligand exchanges in r²SCAN+rVV10 released this share of a whole cycle's measured heat, which includes the film's condensation: 72% for Al₂O₃. RPBE has no dispersion term, so can put a state that dispersion binds, as it does a large adsorbed molecule, far too high. The methods' agreement is therefore also counted without it."], "members": [{"member": "Cl", "note": "Its own record lists a doubt. Its saddle is very loose, or another motion's.", "r²SCAN+rVV10": 0.97, "HSE06-D3(BJ)": 0.94, "rev-vdW-DF2": 0.84, "RPBE": 0.66, "ωB97M-V": 1.08}, {"member": "NEtMe", "note": "Its own record lists a doubt.", "r²SCAN+rVV10": 0.48, "HSE06-D3(BJ)": 0.54, "rev-vdW-DF2": 0.49, "RPBE": 0.35, "ωB97M-V": 0.51}], "agreement": {"margin": 0.03, "all methods but RPBE": {"on_each_member's_sign": {"agree": 2, "disagree": 0}, "on_each_pair's_order": {"agree": 1, "disagree": 0}}, "all methods": {"on_each_member's_sign": {"agree": 2, "disagree": 0}, "on_each_pair's_order": {"agree": 1, "disagree": 0}}, "HSE06-D3(BJ) against r²SCAN+rVV10": {"on_each_member's_sign": {"agree": 2, "disagree": 0}, "on_each_pair's_order": {"agree": 1, "disagree": 0}, "mean_difference": 0.015, "mean_absolute_difference_as_percent_of_the_mean_size": 6.2, "mean_absolute_difference_in_changes_between_members_as_percent_of_their_mean_size": 18.4}, "rev-vdW-DF2 against r²SCAN+rVV10": {"on_each_member's_sign": {"agree": 2, "disagree": 0}, "on_each_pair's_order": {"agree": 1, "disagree": 0}, "mean_difference": -0.06, "mean_absolute_difference_as_percent_of_the_mean_size": 9.7, "mean_absolute_difference_in_changes_between_members_as_percent_of_their_mean_size": 28.6}, "ωB97M-V against r²SCAN+rVV10": {"on_each_member's_sign": {"agree": 2, "disagree": 0}, "on_each_pair's_order": {"agree": 1, "disagree": 0}, "mean_difference": 0.07, "mean_absolute_difference_as_percent_of_the_mean_size": 9.7, "mean_absolute_difference_in_changes_between_members_as_percent_of_their_mean_size": 16.3}, "RPBE against r²SCAN+rVV10": {"on_each_member's_sign": {"agree": 2, "disagree": 0}, "on_each_pair's_order": {"agree": 1, "disagree": 0}, "mean_difference": -0.22, "mean_absolute_difference_as_percent_of_the_mean_size": 30.3, "mean_absolute_difference_in_changes_between_members_as_percent_of_their_mean_size": 36.7}}}, {"quantity": "the largest rise on the whole way from the reactants to the products, any desorption included, in eV", "methods_and_checks": ["Plane-wave PAW DFT on slabs in the DFT code, with no zero-point terms. A learned potential proposed the structures, r²SCAN+rVV10 converged them, and any other method is a single point on those. This sort of step missed our check against measurements. Against 4 measured apparent activation energies, of silanes with silica's OH and of water with Al–CH₃, with zero-point terms added, r²SCAN+rVV10 was off by 0.27 eV on average (31% of their mean size), and too low in 2. On the same structures the error was 0.26 eV (30%) in HSE06-D3(BJ), 0.28 eV (33%) in rev-vdW-DF2, 0.48 eV (56%) in RPBE. Of 5 differences over 0.3 eV between those cases, r²SCAN+rVV10 had the right sign in 3, and was off by 0.45 eV (55%) on average. One reference was measured in supercritical CO₂, and one is our slope through two measured rates. No barrier of a metal precursor, or on a nitride, was checked. As a rough test of energies, one molecule's ligand exchanges in r²SCAN+rVV10 released this share of a whole cycle's measured heat, which includes the film's condensation: 72% for Al₂O₃. RPBE has no dispersion term, so can put a state that dispersion binds, as it does a large adsorbed molecule, far too high. The methods' agreement is therefore also counted without it."], "members": [{"member": "Cl", "note": "Its own record lists a doubt.", "r²SCAN+rVV10": 1.17, "HSE06-D3(BJ)": 1.1, "rev-vdW-DF2": 1.0, "RPBE": 0.66, "ωB97M-V": 1.16}, {"member": "NEtMe", "note": "Its own record lists a doubt.", "r²SCAN+rVV10": 0.48, "HSE06-D3(BJ)": 0.54, "rev-vdW-DF2": 0.49, "RPBE": 0.42, "ωB97M-V": 0.51}], "agreement": {"margin": 0.03, "all methods but RPBE": {"on_each_member's_sign": {"agree": 2, "disagree": 0}, "on_each_pair's_order": {"agree": 1, "disagree": 0}}, "all methods": {"on_each_member's_sign": {"agree": 2, "disagree": 0}, "on_each_pair's_order": {"agree": 1, "disagree": 0}}, "HSE06-D3(BJ) against r²SCAN+rVV10": {"on_each_member's_sign": {"agree": 2, "disagree": 0}, "on_each_pair's_order": {"agree": 1, "disagree": 0}, "mean_difference": -0.005, "mean_absolute_difference_as_percent_of_the_mean_size": 7.9, "mean_absolute_difference_in_changes_between_members_as_percent_of_their_mean_size": 18.8}, "rev-vdW-DF2 against r²SCAN+rVV10": {"on_each_member's_sign": {"agree": 2, "disagree": 0}, "on_each_pair's_order": {"agree": 1, "disagree": 0}, "mean_difference": -0.08, "mean_absolute_difference_as_percent_of_the_mean_size": 10.9, "mean_absolute_difference_in_changes_between_members_as_percent_of_their_mean_size": 26.1}, "ωB97M-V against r²SCAN+rVV10": {"on_each_member's_sign": {"agree": 2, "disagree": 0}, "on_each_pair's_order": {"agree": 1, "disagree": 0}, "mean_difference": 0.01, "mean_absolute_difference_as_percent_of_the_mean_size": 2.4, "mean_absolute_difference_in_changes_between_members_as_percent_of_their_mean_size": 5.8}, "RPBE against r²SCAN+rVV10": {"on_each_member's_sign": {"agree": 2, "disagree": 0}, "on_each_pair's_order": {"agree": 1, "disagree": 0}, "mean_difference": -0.285, "mean_absolute_difference_as_percent_of_the_mean_size": 34.5, "mean_absolute_difference_in_changes_between_members_as_percent_of_their_mean_size": 65.2}}}, {"quantity": "the saddle's energy from the gas, in eV", "methods_and_checks": ["Plane-wave PAW DFT on slabs in the DFT code, with no zero-point terms. A learned potential proposed the structures, r²SCAN+rVV10 converged them, and any other method is a single point on those. This sort of step missed our check against measurements. Against 4 measured apparent activation energies, of silanes with silica's OH and of water with Al–CH₃, with zero-point terms added, r²SCAN+rVV10 was off by 0.27 eV on average (31% of their mean size), and too low in 2. On the same structures the error was 0.26 eV (30%) in HSE06-D3(BJ), 0.28 eV (33%) in rev-vdW-DF2, 0.48 eV (56%) in RPBE. Of 5 differences over 0.3 eV between those cases, r²SCAN+rVV10 had the right sign in 3, and was off by 0.45 eV (55%) on average. One reference was measured in supercritical CO₂, and one is our slope through two measured rates. No barrier of a metal precursor, or on a nitride, was checked. As a rough test of energies, one molecule's ligand exchanges in r²SCAN+rVV10 released this share of a whole cycle's measured heat, which includes the film's condensation: 72% for Al₂O₃. RPBE has no dispersion term, so can put a state that dispersion binds, as it does a large adsorbed molecule, far too high. The methods' agreement is therefore also counted without it."], "members": [{"member": "Cl", "note": "Its own record lists a doubt. Its saddle is very loose, or another motion's.", "r²SCAN+rVV10": -0.14, "HSE06-D3(BJ)": -0.07, "rev-vdW-DF2": -0.11, "RPBE": 0.34, "ωB97M-V": -0.02}, {"member": "NEtMe", "note": "Its own record lists a doubt.", "r²SCAN+rVV10": -0.31, "HSE06-D3(BJ)": -0.16, "rev-vdW-DF2": -0.2, "RPBE": 0.42, "ωB97M-V": -0.24}], "agreement": {"margin": 0.03, "all methods but RPBE": {"on_each_member's_sign": {"agree": 1, "disagree": 0, "too_close_to_tell": 1}, "on_each_pair's_order": {"agree": 1, "disagree": 0}}, "all methods": {"on_each_member's_sign": {"agree": 0, "disagree": 2}, "on_each_pair's_order": {"agree": 0, "disagree": 1}}, "HSE06-D3(BJ) against r²SCAN+rVV10": {"on_each_member's_sign": {"agree": 2, "disagree": 0}, "on_each_pair's_order": {"agree": 1, "disagree": 0}, "mean_difference": 0.11, "mean_absolute_difference_as_percent_of_the_mean_size": 48.9, "mean_absolute_difference_in_changes_between_members_as_percent_of_their_mean_size": 47.1}, "rev-vdW-DF2 against r²SCAN+rVV10": {"on_each_member's_sign": {"agree": 2, "disagree": 0}, "on_each_pair's_order": {"agree": 1, "disagree": 0}, "mean_difference": 0.07, "mean_absolute_difference_as_percent_of_the_mean_size": 31.1, "mean_absolute_difference_in_changes_between_members_as_percent_of_their_mean_size": 47.1}, "ωB97M-V against r²SCAN+rVV10": {"on_each_member's_sign": {"agree": 1, "disagree": 0, "too_close_to_tell": 1}, "on_each_pair's_order": {"agree": 1, "disagree": 0}, "mean_difference": 0.095, "mean_absolute_difference_as_percent_of_the_mean_size": 42.2, "mean_absolute_difference_in_changes_between_members_as_percent_of_their_mean_size": 29.4}, "RPBE against r²SCAN+rVV10": {"on_each_member's_sign": {"agree": 0, "disagree": 2}, "on_each_pair's_order": {"agree": 0, "disagree": 1}, "mean_difference": 0.605, "mean_absolute_difference_as_percent_of_the_mean_size": 268.9, "mean_absolute_difference_in_changes_between_members_as_percent_of_their_mean_size": 147.1}}}, {"quantity": "the adsorption energy, in eV", "methods_and_checks": ["Plane-wave PAW DFT on slabs in the DFT code, with no zero-point terms. A learned potential proposed the structures, r²SCAN+rVV10 converged them, and any other method is a single point on those. This sort of step missed our check against measurements. Against 4 measured apparent activation energies, of silanes with silica's OH and of water with Al–CH₃, with zero-point terms added, r²SCAN+rVV10 was off by 0.27 eV on average (31% of their mean size), and too low in 2. On the same structures the error was 0.26 eV (30%) in HSE06-D3(BJ), 0.28 eV (33%) in rev-vdW-DF2, 0.48 eV (56%) in RPBE. Of 5 differences over 0.3 eV between those cases, r²SCAN+rVV10 had the right sign in 3, and was off by 0.45 eV (55%) on average. One reference was measured in supercritical CO₂, and one is our slope through two measured rates. No barrier of a metal precursor, or on a nitride, was checked. As a rough test of energies, one molecule's ligand exchanges in r²SCAN+rVV10 released this share of a whole cycle's measured heat, which includes the film's condensation: 72% for Al₂O₃. RPBE has no dispersion term, so can put a state that dispersion binds, as it does a large adsorbed molecule, far too high. The methods' agreement is therefore also counted without it."], "members": [{"member": "Cl", "note": "Its own record lists a doubt.", "r²SCAN+rVV10": -1.11, "HSE06-D3(BJ)": -1.01, "rev-vdW-DF2": -0.95, "RPBE": -0.32, "ωB97M-V": -1.09}, {"member": "NEtMe", "note": "Its own record lists a doubt.", "r²SCAN+rVV10": -0.79, "HSE06-D3(BJ)": -0.7, "rev-vdW-DF2": -0.69, "RPBE": 0.07, "ωB97M-V": -0.74}], "agreement": {"margin": 0.03, "all methods but RPBE": {"on_each_member's_sign": {"agree": 2, "disagree": 0}, "on_each_pair's_order": {"agree": 1, "disagree": 0}}, "all methods": {"on_each_member's_sign": {"agree": 1, "disagree": 1}, "on_each_pair's_order": {"agree": 1, "disagree": 0}}, "HSE06-D3(BJ) against r²SCAN+rVV10": {"on_each_member's_sign": {"agree": 2, "disagree": 0}, "on_each_pair's_order": {"agree": 1, "disagree": 0}, "mean_difference": 0.095, "mean_absolute_difference_as_percent_of_the_mean_size": 10.0, "mean_absolute_difference_in_changes_between_members_as_percent_of_their_mean_size": 3.1}, "rev-vdW-DF2 against r²SCAN+rVV10": {"on_each_member's_sign": {"agree": 2, "disagree": 0}, "on_each_pair's_order": {"agree": 1, "disagree": 0}, "mean_difference": 0.13, "mean_absolute_difference_as_percent_of_the_mean_size": 13.7, "mean_absolute_difference_in_changes_between_members_as_percent_of_their_mean_size": 18.8}, "ωB97M-V against r²SCAN+rVV10": {"on_each_member's_sign": {"agree": 2, "disagree": 0}, "on_each_pair's_order": {"agree": 1, "disagree": 0}, "mean_difference": 0.035, "mean_absolute_difference_as_percent_of_the_mean_size": 3.7, "mean_absolute_difference_in_changes_between_members_as_percent_of_their_mean_size": 9.4}, "RPBE against r²SCAN+rVV10": {"on_each_member's_sign": {"agree": 1, "disagree": 1}, "on_each_pair's_order": {"agree": 1, "disagree": 0}, "mean_difference": 0.825, "mean_absolute_difference_as_percent_of_the_mean_size": 86.8, "mean_absolute_difference_in_changes_between_members_as_percent_of_their_mean_size": 21.9}}}, {"quantity": "the reaction energy, in eV", "methods_and_checks": ["Plane-wave PAW DFT on slabs in the DFT code, with no zero-point terms. A learned potential proposed the structures, r²SCAN+rVV10 converged them, and any other method is a single point on those. This sort of step missed our check against measurements. Against 4 measured apparent activation energies, of silanes with silica's OH and of water with Al–CH₃, with zero-point terms added, r²SCAN+rVV10 was off by 0.27 eV on average (31% of their mean size), and too low in 2. On the same structures the error was 0.26 eV (30%) in HSE06-D3(BJ), 0.28 eV (33%) in rev-vdW-DF2, 0.48 eV (56%) in RPBE. Of 5 differences over 0.3 eV between those cases, r²SCAN+rVV10 had the right sign in 3, and was off by 0.45 eV (55%) on average. One reference was measured in supercritical CO₂, and one is our slope through two measured rates. No barrier of a metal precursor, or on a nitride, was checked. As a rough test of energies, one molecule's ligand exchanges in r²SCAN+rVV10 released this share of a whole cycle's measured heat, which includes the film's condensation: 72% for Al₂O₃. RPBE has no dispersion term, so can put a state that dispersion binds, as it does a large adsorbed molecule, far too high. The methods' agreement is therefore also counted without it."], "members": [{"member": "Cl", "note": "Its own record lists a doubt.", "r²SCAN+rVV10": -0.17, "HSE06-D3(BJ)": -0.05, "rev-vdW-DF2": -0.11, "RPBE": 0.08, "ωB97M-V": -0.2}, {"member": "NEtMe", "note": "Its own record lists a doubt.", "r²SCAN+rVV10": -1.13, "HSE06-D3(BJ)": -1.04, "rev-vdW-DF2": -1.03, "RPBE": -1.35, "ωB97M-V": -1.11}], "agreement": {"margin": 0.03, "all methods but RPBE": {"on_each_member's_sign": {"agree": 2, "disagree": 0}, "on_each_pair's_order": {"agree": 1, "disagree": 0}}, "all methods": {"on_each_member's_sign": {"agree": 1, "disagree": 1}, "on_each_pair's_order": {"agree": 1, "disagree": 0}}, "HSE06-D3(BJ) against r²SCAN+rVV10": {"on_each_member's_sign": {"agree": 2, "disagree": 0}, "on_each_pair's_order": {"agree": 1, "disagree": 0}, "mean_difference": 0.105, "mean_absolute_difference_as_percent_of_the_mean_size": 16.2, "mean_absolute_difference_in_changes_between_members_as_percent_of_their_mean_size": 3.1}, "rev-vdW-DF2 against r²SCAN+rVV10": {"on_each_member's_sign": {"agree": 2, "disagree": 0}, "on_each_pair's_order": {"agree": 1, "disagree": 0}, "mean_difference": 0.08, "mean_absolute_difference_as_percent_of_the_mean_size": 12.3, "mean_absolute_difference_in_changes_between_members_as_percent_of_their_mean_size": 4.2}, "ωB97M-V against r²SCAN+rVV10": {"on_each_member's_sign": {"agree": 2, "disagree": 0}, "on_each_pair's_order": {"agree": 1, "disagree": 0}, "mean_difference": -0.005, "mean_absolute_difference_as_percent_of_the_mean_size": 3.8, "mean_absolute_difference_in_changes_between_members_as_percent_of_their_mean_size": 5.2}, "RPBE against r²SCAN+rVV10": {"on_each_member's_sign": {"agree": 1, "disagree": 1}, "on_each_pair's_order": {"agree": 1, "disagree": 0}, "mean_difference": 0.015, "mean_absolute_difference_as_percent_of_the_mean_size": 36.2, "mean_absolute_difference_in_changes_between_members_as_percent_of_their_mean_size": 49.0}}}]}